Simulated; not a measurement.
{"formula": "C11H17NO3", "space_group": "P1", "property": "refractive index and optical absorption", "method": {"name": "r²SCAN+rVV10 by independent particles, moved to HSE06's gap, without excitons, local fields, phonons or spin–orbit coupling", "program": "dft", "known_error": "In our tests on three crystals of molecules or rare-gas atoms the refractive index was 6 to 9% too high, partly because their relaxed cells are denser than the measured ones."}, "notes": ["Local fields, which are strong in a molecule or a molecular ion, would lower the index most along its bonds, and can halve the birefringence, though they hardly changed a carbonate's.", "The onsets rest on HSE06's gap, which is too narrow in such crystals, and leave out excitons, which lower a real edge and so take back much of that error, or reverse it. In our two tests, that gap lay 0.3 and 0.4 eV above the measured edge of absorption.", "Coordinates of k are in the reciprocal axes of the conventional cell.", "The remaining notes are on the crystal's structure and ground state.", "In a crystal of molecules, the gap in r²SCAN+rVV10 was typically 35 to 45% narrower than by G₀W₀ in our tests."], "caution": "Some of these results are doubtful; see the notes after them.", "structure": {"cell": {"a": 5.782, "b": 6.358, "c": 8.253, "alpha": 107.85, "beta": 100.48, "gamma": 106.05}, "sites": [["C", "1a", 0, 0, 0], ["C", "1a", 0.0072, 0.4104, 0.1576], ["C", "1a", 0.0349, 0.2461, 0.99], ["C", "1a", 0.2043, 0.0035, 0.1405], ["C", "1a", 0.285, 0.3544, 0.9595], ["C", "1a", 0.3794, 0.0375, 0.4066], ["C", "1a", 0.5333, 0.002, 0.3042], ["C", "1a", 0.5358, 0.6843, 0.7013], ["C", "1a", 0.7949, 0.8052, 0.6877], ["C", "1a", 0.819, 0.2002, 0.8308], ["C", "1a", 0.8437, 0.6583, 0.5245], ["H", "1a", -0.002, 0.5721, 0.1405], ["H", "1a", 0.0236, 0.7549, 0.5132], ["H", "1a", 0.1678, 0.4613, 0.2727], ["H", "1a", 0.2985, 0.5249, 0.9506], ["H", "1a", 0.299, 0.2395, 0.8358], ["H", "1a", 0.3883, 0.0633, 0.5428], ["H", "1a", 0.4441, 0.3825, 0.0681], ["H", "1a", 0.3934, 0.6522, 0.581], ["H", "1a", 0.4897, 0.7857, 0.8154], ["H", "1a", 0.525, 0.5143, 0.7098], ["H", "1a", 0.6396, 0.1461, 0.8606], ["H", "1a", 0.7176, 0.9923, 0.3413], ["H", "1a", 0.6952, 0.6202, 0.4056], ["H", "1a", 0.8233, 0.9422, 0.0331], ["H", "1a", 0.8421, 0.3617, 0.8038], ["H", "1a", 0.8361, 0.3272, 0.1867], ["H", "1a", 0.8477, 0.4919, 0.5338], ["O", "1a", 0.1663, 0.0387, 0.3031], ["O", "1a", 0.8188, 0.0268, 0.673], ["O", "1a", 0.992, 0.8351, 0.8354], ["N", "1a", 0.4192, 0.9818, 0.1343]], "relaxed_in": "r²SCAN+rVV10", "starting_structure": "a measured one from the Crystallography Open Database"}, "values": {"refractive_index_at_long_wavelengths": 1.61, "electronic_permittivity": 2.58, "refractive_index_at_589_nm": 1.62, "refractive_index_at_589_nm_by_polarisation": {"at 31° from b": 1.55, "at 20° from a": 1.64, "at 27° from c": 1.67}, "birefringence_at_long_wavelengths": 0.104, "birefringence_at_589_nm": 0.114, "abbe_number": 52, "onset_of_direct_absorption_at_1_per_μm_eV": 5.77, "onset_above_band_gap_eV": 0.01, "onset_of_direct_absorption_at_10_per_μm_eV": 5.79, "direct_absorption_at_589_nm_per_μm": 0, "efficiency_of_an_ideal_solar_cell_0.5_μm_thick_by_direct_absorption_percent": 0.0}, "ground_state": {"method": "r²SCAN+rVV10", "program": "dft", "energy_above_hull_meV_per_atom": 182, "magnetic_order": "none"}, "notes_on_the_results": {"notes": ["Every transition is moved up by 1.04 eV, which makes the least direct gap 5.77 eV, as in HSE06. That is also its band gap.", "The transition across r²SCAN+rVV10's least direct gap, at the zone-boundary point k = (0.5, −0.5, 0), is weak: its Kane energy 2|p|²/m is 0.93 eV, as a mean over polarisations. The first transition at that point whose mean Kane energy is 1 eV or more lies 2.18 eV higher. But absorption is strong just above that gap, so the transition across the least direct gap doesn't describe the edge.", "Some polarisation reaches 1 per μm at 5.77 eV, but from 6.59 to 6.98 eV none does, and only at 7.10 eV do they all. The first polarisation lies at 29° from c and the last nearly perpendicular to the ab plane, 29° apart. In between, the strongest absorption falls back to 0.00 per μm, at 6.72 eV.", "Up to 13 eV, the mean ε₂, smoothed by 0.1 eV, has 5 peaks, of which the lowest in energy and the most prominent are 1.7 at 6.0 eV, 1.2 at 7.2 eV, 1.6 at 8.0 eV and 3.2 at 12.3 eV.", "A weaker band lies below the main absorption, and the onset at 1 per μm may be either's.", "The remaining notes are on the crystal's structure and ground state.", "Its volume ends 6% smaller than in the measured structure from which it began. The calculation leaves out thermal and zero-point expansion."]}, "run_times": {"this_property": ["HSE06 single point with band energies (32 atoms, 24 k-points, bands at 5 k-points): 18 s on 16 vCPUs (AMD EPYC).", "r²SCAN+rVV10 single point with independent-particle optics (32 atoms, 75 k-points, 113 bands, k·p interpolation between the k-points): 24 s on 16 vCPUs (AMD EPYC).", "r²SCAN+rVV10 single point with independent-particle optics (32 atoms, 75 k-points, 1 k-point for the optics, 50 empty bands): 20 s on 16 vCPUs (AMD EPYC).", "Together these used 17 vCPU-minutes."]}}